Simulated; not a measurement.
{"formula": "ScHfIrAu", "space_group": "P4mm", "property": "electric field gradients and quadrupole couplings", "method": {"name": "r²SCAN", "program": "dft", "known_error": "These runs use's own PAW data, which differ from the ground state's."}, "notes": ["The gradients are for atoms at rest. Vzz is the tensor's principal value of largest size. A coupling is the size of eQVzz/h, for the isotope's tabulated quadrupole moment Q (Stone, IAEA, INDC(NDS)-0833, 2021).", "Spin–orbit coupling is left out, which can move the gradients at and beside Hf, Ir and Au. In our tests it moved some heavy elements' by next to nothing, and Bi's in Bi₂Se₃ by over half."], "caution": "Some of these results are doubtful; see the notes after them.", "values": {"sites": {"Sc": {"Vzz_1e21_V_per_m2": -0.1, "asymmetry": 0.0, "isotope": "45Sc", "quadrupole_coupling_size_MHz": 0.51, "highest_NQR_line_MHz": 0.109}, "Hf": {"Vzz_1e21_V_per_m2": 2.81, "asymmetry": 0.0, "isotope": "177Hf", "quadrupole_coupling_size_MHz": 229, "highest_NQR_line_MHz": 49.0}, "Ir": {"Vzz_1e21_V_per_m2": -7.3, "asymmetry": 0.0, "isotope": "191Ir", "quadrupole_coupling_size_MHz": 144, "highest_NQR_line_MHz": 72.1}, "Au": {"Vzz_1e21_V_per_m2": 1.41, "asymmetry": 0.0, "Vzz_axis": "along c", "isotope": "197Au", "quadrupole_coupling_size_MHz": 18.7, "highest_NQR_line_MHz": 9.35}}}, "structure": {"cell": {"a": 3.188, "c": 7.177}, "sites": [["Sc", "1a", 0, 0, 0], ["Hf", "1a", 0, 0, 0.4714], ["Ir", "1b", 0.5, 0.5, 0.2434], ["Au", "1b", 0.5, 0.5, 0.737]], "relaxed_in": "r²SCAN", "starting_structure": "a calculated one from the Alexandria database"}, "ground_state": {"method": "r²SCAN", "program": "dft", "energy_above_hull_meV_per_atom": 117, "magnetic_order": "none"}, "notes_on_the_results": {"notes": ["By Löwdin's projections in the DFT code, Au's d orbitals hold 9.57 electrons, and dxy + dx²−y² − (dxz + dyz)/2 − dz² is +0.01, with z along the axis of Vzz. These counts move charge from anions to cations, so they compare only between sites with like neighbours, and to about 0.03 electron. A positive imbalance makes Vzz more positive, but uneven p orbitals, which aren't counted, often outweigh it.", "The gradient at Au is less sure than the known error says. Those of linear gold(I) were 11 to 38% too small, and those of square-planar gold(III) up to 1.9 mm/s off, most of all where the measured one is near zero.", "The gradient at Ir is less sure than the known error says.", "At Sc, Hf and Ir, a coarser mesh of k-points may change the gradient by up to a quarter, or by 0.04 × 10²¹ V/m² where it is small."]}, "run_times": {"this_property": ["r²SCAN single point with electric field gradients (4 atoms, 13,750 k-points): 4.0 min on 4 vCPUs (Intel Xeon).", "r²SCAN single point with electric field gradients on a coarser k-mesh as a check (4 atoms, 5,184 k-points): 61 s on 4 vCPUs (Intel Xeon).", "r²SCAN single point (4 atoms, 2,890 k-points): 68 s on 4 vCPUs (Intel Xeon).", "Together these used 25 vCPU-minutes."]}}